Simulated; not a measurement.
{"material": "amorphous SiO₂/largely crystalline HfO₂ with an oxide layer of 75% V and 25% W", "family": "dipole layers between amorphous silica and largely crystalline hafnia", "design": {"dopant": "W", "codopant": "V", "share": 75}, "added_cations_1e14_per_cm2": {"V": 5.44, "W": 1.81}, "method": "Learned potentials made this structure. NEP89 quenched the two films, and PET-MAD relaxed them, and then, with every mass set to 25 u, melted the middle of the stack at 5000 K, held it at 3200 K for 4.5 ps, cooled it to 1400 K in 9 ps and then to 100 K, and relaxed it. r²SCAN at 500 eV (PAW, Γ point, dipole correction) then relaxed it for up to 12 steps, towards 0.12 eV/Å. Atoms tagged 0 stayed where the potentials put them, and those tagged 2 moved as one body. The undoped stacks' and crystalline oxides' values were calculated beforehand in the DFT code, with the same PAW files. A threshold shift is the vacuum step of a blank, which is the same stack with a layer of HfO₂, less this stack's.", "check_against_measurements": "This method missed its check: for six elements, differences between mean shifts were 0.32 V off, where 0.25 was allowed and predicting no change gives 0.44. That supports a large change's direction, and not its size. The other quantities are unchecked. No measured shift was compared for V. No measured shift was compared for W.", "limits": "There is no silicon channel, gate metal or fixed charge, and the layer was put at the interface by hand. The potentials have no explicit long-range electrostatics. PET-MAD's energies favour large dipoles more than r²SCAN's do, so it probably exaggerates differences between layers. The slab's free faces can set its gap. The melt's height is fixed by an assumed volume for each oxide, which the added thickness mostly repeats.", "note": "This is one small glass. Its step scatters from glass to glass by 0.6 to 1.2 V, depending on the layer, so only the mean of many is a prediction. A state's shares are as the DFT code divides it among the atoms, and another division would give other shares.", "zero_of_the_shifts": "The blank only adds HfO₂ to HfO₂, which should shift nothing, yet its vacuum step lies 0.26 ± 0.05 V from that of the stack with no layer, for an unknown cause. So the zero of these shifts is unsure by about that much, and those from the blank were mostly more negative than the measured ones. This layer's mean shift is negative from the blank and positive from the stack with no layer, so the calculation doesn't show which way it moves a threshold.", "threshold_shift_of_all_cells_V": {"mean": -0.19, "standard_error": 0.072, "cells": 119, "mean_from_the_stack_with_no_layer": 0.081}, "r2SCAN": {"vacuum_step_hafnia_less_silica_eV": 0.607, "slab_gap_eV": 0.366, "highest_filled_state_shares": {"O": 0.96, "Si": 0.0, "Hf": 0.04, "V": 0.0, "W": 0.0}, "lowest_empty_state_shares": {"O": 0.28, "Si": 0.02, "Hf": 0.0, "V": 0.7, "W": 0.0}, "threshold_shift_V": -1.404, "largest_force_left_eV_per_angstrom": 0.114, "dopants": {"V": {"effective_coordination_number": 3.94, "oxygen_bond_angstrom": 1.731, "share_of_its_oxygens_on_Si": 0.2, "share_of_its_oxygens_on_Hf": 0.6}, "W": {"effective_coordination_number": 4.1, "oxygen_bond_angstrom": 1.82, "share_of_its_oxygens_on_Si": 0.0, "share_of_its_oxygens_on_Hf": 0.6}}, "Si_O_Si_bridges": 45, "oxygens_on_one_Si": 6, "O_O_bonds": 0}, "structure_from_the_learned_potentials": {"cell_angstrom": [10.5, 10.5, 30.0], "elements": "O Si O O Si O O O Si O O O Si Si O O Si O O Si Si Si O O O O O O O Si Si O O Si O Si Si O Si O O O O O O O Si O O Si O Si O Si O Si O O O Si O O O Si O O Si Si O O O O O O Hf O O Hf O Hf O Hf O O Hf O O O O O O Hf O O Hf Hf O O Hf O Hf O O O O O O Hf Hf Hf O Hf O Hf Hf O Hf O O O O Hf O O O Hf Hf O O Hf O O O Hf O O Hf O O O Hf O O O O O V V O W O O O O O O O O O V O O O O V O W O V O O V O", "tags": "11101001111001111000000001101101110011010000100011111010011010010000101122212222121121212211212111112211211111222112112211221221122212111222122111111111111111111111111111111", "positions_angstrom": [[0.893, 8.694, 11.971], [8.37, 8.565, 14.38], [5.981, 6.194, 9.015], [5.727, 4.44, 7.236], [4.08, 8.172, 11.555], [9.86, 3.636, 5.836], [4.069, 10.345, 7.575], [7.525, 7.822, 10.372], [0.798, 1.739, 11.777], [6.856, 3.899, 9.625], [2.967, 7.16, 12.189], [3.89, 1.062, 5.232], [5.192, 7.603, 6.02], [6.168, 1.163, 10.747], [0.954, 4.685, 9.847], [3.281, 5.668, 8.986], [1.686, 5.933, 9.091], [2.062, 2.992, 5.585], [9.553, 6.292, 5.994], [6.739, 4.906, 8.394], [4.602, 10.347, 6.029], [10.162, 10.208, 6.462], [0.714, 2.523, 7.772], [4.682, 3.587, 5.148], [3.867, 2.398, 7.491], [7.916, 9.001, 12.771], [2.294, 1.377, 12.198], [0.279, 1.008, 5.665], [8.939, 2.357, 9.043], [8.485, 8.637, 9.314], [3.622, 2.554, 5.871], [1.454, 7.229, 10.036], [4.892, 1.513, 11.687], [6.834, 8.671, 11.567], [6.201, 0.14, 6.197], [4.479, 6.776, 8.864], [1.438, 7.191, 11.644], [0.566, 1.464, 10.206], [4.22, 1.172, 8.517], [3.207, 0.974, 9.764], [7.399, 4.626, 5.26], [4.439, 8.884, 5.322], [8.222, 4.952, 7.707], [5.248, 6.187, 5.226], [5.696, 1.359, 9.191], [1.017, 6.368, 7.702], [5.783, 4.693, 5.643], [9.318, 7.638, 8.33], [0.47, 5.953, 12.086], [0.13, 4.57, 11.257], [3.604, 9.689, 11.72], [3.501, 0.751, 11.354], [10.258, 0.651, 12.479], [8.778, 4.847, 6.16], [6.458, 10.094, 10.95], [7.301, 9.563, 6.7], [8.658, 9.953, 5.921], [0.584, 3.29, 12.133], [1.341, 5.338, 18.952], [10.303, 7.266, 7.086], [7.484, 2.006, 11.16], [10.142, 0.188, 8.016], [4.367, 7.405, 7.391], [8.143, 3.146, 10.21], [7.586, 9.566, 8.302], [0.325, 8.695, 6.432], [10.347, 1.604, 8.784], [0.586, 2.57, 6.157], [9.067, 4.268, 10.945], [6.732, 8.081, 6.297], [9.351, 9.439, 10.497], [4.268, 7.913, 9.974], [8.758, 9.519, 22.838], [5.258, 6.796, 23.037], [1.759, 8.27, 24.423], [1.351, 7.856, 19.78], [3.5, 1.874, 24.846], [0.005, 0.434, 23.316], [5.251, 4.267, 22.84], [0.005, 5.683, 23.323], [4.692, 9.768, 16.351], [5.26, 8.27, 24.427], [3.006, 5.508, 21.088], [6.907, 8.377, 20.604], [7.006, 0.432, 23.324], [9.939, 9.566, 18.662], [7.004, 1.872, 24.852], [2.388, 2.611, 19.619], [0.008, 9.565, 24.79], [1.756, 6.796, 23.035], [3.65, 8.3, 20.649], [8.751, 4.016, 20.747], [1.755, 1.546, 23.03], [2.86, 10.24, 14.443], [8.752, 3.019, 24.427], [3.176, 6.673, 19.526], [3.49, 0.287, 21.236], [1.399, 5.945, 15.668], [5.266, 9.564, 20.742], [7.754, 2.709, 19.794], [1.753, 3.018, 24.424], [7.011, 9.566, 24.8], [0.423, 1.99, 14.814], [7.731, 10.466, 18.776], [3.508, 7.126, 24.846], [7.415, 5.528, 21.141], [7.41, 1.58, 16.816], [3.508, 1.489, 18.564], [1.907, 9.637, 20.76], [6.556, 1.624, 18.73], [0.005, 1.871, 24.848], [3.506, 5.683, 23.321], [8.757, 6.796, 23.036], [8.932, 0.012, 17.119], [1.608, 4.018, 20.686], [8.755, 1.549, 23.034], [1.094, 8.929, 17.755], [5.047, 0.312, 19.17], [3.51, 9.568, 24.798], [0.009, 7.124, 24.851], [4.758, 1.681, 14.637], [8.648, 9.729, 20.519], [5.263, 9.517, 22.841], [5.256, 1.545, 23.038], [5.026, 2.978, 19.537], [8.759, 8.27, 24.424], [7.005, 5.681, 23.325], [10.442, 3.05, 20.933], [9.923, 8.806, 13.896], [3.505, 0.432, 23.321], [6.996, 4.314, 24.801], [1.762, 9.517, 22.837], [0.014, 10.403, 21.151], [5.252, 3.02, 24.426], [6.992, 0.307, 21.213], [2.936, 7.776, 17.473], [7.176, 6.728, 19.521], [8.747, 4.269, 22.843], [7.01, 7.122, 24.852], [1.753, 4.267, 22.841], [7.378, 5.986, 16.259], [10.498, 4.314, 24.797], [3.501, 4.317, 24.798], [8.052, 9.593, 15.548], [5.21, 5.974, 19.96], [5.067, 2.113, 17.216], [3.756, 0.505, 15.483], [5.147, 4.593, 18.903], [3.783, 5.08, 18.099], [6.324, 2.377, 15.496], [0.123, 7.062, 17.733], [6.482, 4.154, 15.503], [7.34, 1.891, 14.211], [9.203, 7.694, 20.198], [5.334, 8.068, 18.547], [2.238, 10.288, 18.814], [0.11, 5.662, 21.171], [2.613, 1.308, 16.637], [5.548, 7.951, 12.228], [10.326, 6.534, 19.669], [6.6, 4.938, 18.058], [5.406, 6.964, 16.136], [0.443, 10.219, 16.396], [1.128, 3.55, 16.913], [4.62, 8.117, 17.046], [7.796, 7.234, 17.664], [0.5, 5.287, 16.943], [9.315, 5.107, 16.322], [9.902, 9.49, 12.244], [7.895, 7.078, 14.653], [9.837, 1.794, 17.287], [0.764, 1.81, 16.343], [9.127, 5.356, 19.136]]}, "structure_after_r2SCAN": {"cell_angstrom": [10.5, 10.5, 30.0], "elements": "O Si O O Si O O O Si O O O Si Si O O Si O O Si Si Si O O O O O O O Si Si O O Si O Si Si O Si O O O O O O O Si O O Si O Si O Si O Si O O O Si O O O Si O O Si Si O O O O O O Hf O O Hf O Hf O Hf O O Hf O O O O O O Hf O O Hf Hf O O Hf O Hf O O O O O O Hf Hf Hf O Hf O Hf Hf O Hf O O O O Hf O O O Hf Hf O O Hf O O O Hf O O Hf O O O Hf O O O O O V V O W O O O O O O O O O V O O O O V O W O V O O V O", "tags": "11101001111001111000000001101101110011010000100011111010011010010000101122212222121121212211212111112211211111222112112211221221122212111222122111111111111111111111111111111", "positions_angstrom": [[0.828, 8.649, 12.0], [8.273, 8.543, 14.383], [5.981, 6.193, 9.007], [5.727, 4.44, 7.236], [4.061, 8.173, 11.555], [9.86, 3.636, 5.836], [4.069, 10.345, 7.575], [7.508, 7.812, 10.354], [0.776, 1.72, 11.785], [6.852, 3.895, 9.616], [2.951, 7.162, 12.191], [3.89, 1.062, 5.232], [5.192, 7.603, 6.02], [6.162, 1.155, 10.742], [0.954, 4.679, 9.846], [3.278, 5.67, 8.981], [1.682, 5.932, 9.098], [2.062, 2.992, 5.585], [9.553, 6.292, 5.994], [6.739, 4.906, 8.394], [4.602, 10.347, 6.029], [10.162, 10.208, 6.462], [0.714, 2.523, 7.772], [4.682, 3.587, 5.148], [3.867, 2.398, 7.491], [7.9, 8.981, 12.743], [2.279, 1.377, 12.182], [0.279, 1.008, 5.665], [8.935, 2.357, 9.024], [8.484, 8.637, 9.32], [3.622, 2.554, 5.871], [1.445, 7.22, 10.049], [4.885, 1.503, 11.675], [6.815, 8.665, 11.547], [6.201, 0.14, 6.197], [4.479, 6.776, 8.864], [1.421, 7.172, 11.657], [0.548, 1.454, 10.209], [4.22, 1.172, 8.517], [3.202, 0.978, 9.755], [7.399, 4.626, 5.26], [4.439, 8.884, 5.322], [8.222, 4.952, 7.707], [5.248, 6.187, 5.226], [5.694, 1.362, 9.182], [1.017, 6.368, 7.702], [5.783, 4.693, 5.643], [9.318, 7.638, 8.33], [0.464, 5.928, 12.085], [0.126, 4.552, 11.255], [3.575, 9.686, 11.704], [3.489, 0.752, 11.348], [10.233, 0.643, 12.496], [8.778, 4.847, 6.16], [6.446, 10.085, 10.919], [7.301, 9.563, 6.7], [8.658, 9.953, 5.921], [0.565, 3.272, 12.131], [1.137, 5.324, 18.922], [10.303, 7.266, 7.086], [7.481, 1.995, 11.139], [10.142, 0.188, 8.016], [4.367, 7.405, 7.391], [8.138, 3.138, 10.199], [7.586, 9.566, 8.302], [0.325, 8.695, 6.432], [10.347, 1.604, 8.784], [0.586, 2.57, 6.157], [9.065, 4.261, 10.921], [6.732, 8.081, 6.297], [9.347, 9.433, 10.503], [4.262, 7.906, 9.974], [8.557, 9.529, 22.816], [5.058, 6.806, 23.016], [1.559, 8.28, 24.401], [1.148, 7.837, 19.754], [3.3, 1.884, 24.825], [-0.195, 0.444, 23.295], [5.051, 4.277, 22.819], [-0.195, 5.693, 23.302], [4.476, 9.713, 16.273], [5.06, 8.28, 24.406], [2.812, 5.506, 21.036], [6.698, 8.383, 20.496], [6.806, 0.442, 23.302], [9.75, 9.522, 18.635], [6.804, 1.882, 24.83], [2.206, 2.609, 19.588], [-0.192, 9.575, 24.768], [1.556, 6.806, 23.014], [3.48, 8.302, 20.564], [8.546, 4.027, 20.73], [1.554, 1.556, 23.009], [2.618, 10.261, 14.416], [8.552, 3.029, 24.406], [2.98, 6.666, 19.489], [3.287, 0.283, 21.2], [1.185, 5.932, 15.612], [5.076, 9.588, 20.744], [7.499, 2.769, 19.762], [1.552, 3.028, 24.403], [6.811, 9.576, 24.779], [0.177, 1.994, 14.847], [7.579, 10.488, 18.759], [3.307, 7.136, 24.825], [7.217, 5.551, 21.092], [7.284, 1.604, 16.789], [3.313, 1.448, 18.561], [1.712, 9.615, 20.746], [6.386, 1.607, 18.694], [-0.196, 1.881, 24.826], [3.306, 5.693, 23.3], [8.557, 6.806, 23.014], [8.789, 0.017, 17.114], [1.412, 4.0, 20.67], [8.555, 1.559, 23.013], [0.911, 8.91, 17.737], [4.876, 0.283, 19.134], [3.31, 9.578, 24.777], [-0.191, 7.134, 24.83], [4.513, 1.669, 14.598], [8.462, 9.716, 20.497], [5.063, 9.527, 22.82], [5.056, 1.555, 23.016], [4.804, 2.949, 19.422], [8.559, 8.28, 24.403], [6.805, 5.691, 23.304], [10.237, 3.056, 20.874], [9.846, 8.814, 13.916], [3.305, 0.442, 23.299], [6.795, 4.324, 24.78], [1.562, 9.527, 22.816], [-0.177, 10.393, 21.121], [5.052, 3.03, 24.405], [6.8, 0.304, 21.178], [2.736, 7.742, 17.42], [6.969, 6.708, 19.464], [8.546, 4.279, 22.822], [6.81, 7.132, 24.831], [1.552, 4.277, 22.82], [7.202, 5.932, 16.195], [10.298, 4.324, 24.776], [3.301, 4.327, 24.777], [7.921, 9.582, 15.515], [5.017, 5.94, 19.905], [4.891, 1.991, 17.125], [3.545, 0.493, 15.462], [4.94, 4.577, 18.828], [3.583, 5.086, 18.025], [6.134, 2.299, 15.467], [-0.084, 7.039, 17.702], [6.349, 4.068, 15.395], [7.07, 1.691, 14.165], [9.008, 7.681, 20.176], [5.16, 7.987, 18.415], [2.032, 10.272, 18.796], [-0.09, 5.663, 21.145], [2.419, 1.3, 16.632], [5.53, 7.959, 12.219], [10.121, 6.518, 19.642], [6.385, 4.904, 17.96], [5.228, 6.915, 16.007], [0.254, 10.184, 16.366], [0.97, 3.554, 16.898], [4.419, 8.048, 16.941], [7.6, 7.18, 17.584], [0.31, 5.291, 16.918], [9.13, 5.068, 16.293], [9.863, 9.48, 12.282], [7.803, 7.054, 14.606], [9.72, 1.766, 17.384], [0.593, 1.84, 16.368], [8.929, 5.34, 19.09]]}, "run_times": ["melt and quench of 2 cells with the learned potential PET-MAD, 64 runs (173 atoms): 3,516 to 6,441 s each on 4 vCPUs (AMD EPYC).", "r²SCAN relaxation, 128 runs (173 atoms): 107 to 1,546 s each on 16 vCPUs (AMD EPYC, Intel Xeon).", "HSE06 single point, 4 runs (173 atoms): 647 to 3,188 s each on 16 vCPUs (AMD EPYC, Intel Xeon)."]}